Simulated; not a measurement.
{"material": "amorphous Sb₁₈Ga₁₃Te₄₅.₅Se₂₃.₅", "family": "chalcogenide glasses", "design": {"Ge": 0, "As": 0, "Sb": 18, "Si": 0, "Ga": 13, "chalcogens": {"Te": 66, "Se": 34}}, "nominal_atomic_percent": {"Sb": 18, "Ga": 13, "Te": 45.54, "Se": 23.46}, "method": "One small cell of this glass, which a learned potential quenched from the melt. r²SCAN-D3 in the DFT code relaxed the atoms without spin, in a cell whose volume the potential had set, and HSE06 was run on the result. A gap lies between a cell's highest filled and lowest empty levels at Γ. The gap without tail states leaves about four orbitals per hundred atoms out of each band. The formation energy is from the elements' crystals, with no correction. The quench is many orders of magnitude faster than any real melt's, and the glass has no hydrogen or pores, so a deposited film may be denser or lighter. This composition may crystallise or unmix when it is really melted. In tests r²SCAN-D3 lowered the potential's resting cells by 20 to 75 meV/atom, so the potential's structures are approximate. No glass with Sb and without Ge was compared with measurements. In such selenides this potential has given Sb four Se at 2.72 Å, where measured Ge–Ga–Sb–Se glasses have three at 2.58 Å, so this network may be its artefact.", "check_against_measurements": "None of these values has been checked against measurements.", "atoms_in_the_cell": {"Ga": 11, "Sb": 15, "Se": 19, "Te": 37}, "shows_crystalline_order": false, "formation_energy_ev_per_atom": -0.163, "r2scan_gap_ev": 0.792, "r2scan_gap_without_tail_states_ev": 1.199, "hse06_gap_ev": 1.043, "hse06_gap_without_tail_states_ev": 1.541, "relaxation": {"converged": true, "steps": 31, "energy_change_ev": -3.488, "largest_force_left_ev_per_angstrom": 0.057}, "structure_from_the_learned_potential": {"cubic_cell_side_angstrom": 13.854, "positions_angstrom": {"Ga": [[1.58, 4.435, 11.527], [12.287, 10.237, 10.509], [5.145, 2.04, 7.273], [12.477, 12.287, 13.17], [12.399, 3.136, 12.413], [1.958, 10.178, 9.477], [3.036, 2.011, 4.101], [5.554, 10.599, 9.161], [7.42, 4.842, 7.992], [8.981, 4.002, 11.493], [1.455, 13.1, 5.053]], "Sb": [[9.095, 7.755, 13.252], [12.208, 9.983, 6.82], [1.677, 13.308, 11.887], [10.251, 3.686, 4.379], [8.646, 8.62, 6.491], [7.42, 9.673, 2.716], [7.675, 0.595, 5.032], [10.534, 1.721, 7.901], [4.98, 7.488, 10.36], [13.379, 5.027, 8.504], [9.064, 12.257, 8.515], [5.12, 13.202, 2.375], [2.507, 2.556, 0.523], [12.901, 8.012, 3.405], [13.778, 3.387, 4.846]], "Se": [[7.626, 13.713, 2.328], [0.637, 13.018, 0.382], [7.362, 1.184, 7.736], [6.423, 9.51, 11.089], [2.321, 10.394, 11.825], [3.297, 4.715, 13.155], [3.83, 8.983, 8.402], [7.233, 7.233, 8.251], [13.774, 8.924, 9.1], [1.684, 11.093, 3.773], [2.387, 3.848, 5.436], [7.031, 11.079, 7.318], [13.568, 5.789, 5.987], [4.398, 2.794, 2.317], [0.632, 2.157, 11.615], [10.341, 0.944, 5.243], [11.08, 7.549, 6.544], [10.65, 2.37, 10.955], [0.964, 0.93, 3.407]], "Te": [[7.729, 13.258, 10.832], [1.103, 8.201, 1.432], [4.682, 13.01, 9.691], [9.917, 9.73, 9.437], [9.786, 6.522, 3.28], [2.762, 6.424, 2.746], [2.842, 7.842, 12.323], [11.579, 10.379, 2.569], [0.898, 9.289, 5.4], [12.518, 12.845, 10.567], [13.152, 5.626, 12.022], [0.044, 4.348, 1.998], [13.4, 12.89, 6.868], [7.451, 3.245, 3.972], [6.823, 7.316, 4.262], [6.726, 3.709, 10.228], [3.464, 2.309, 9.23], [4.144, 0.183, 5.631], [8.263, 3.629, 0.139], [9.763, 6.443, 10.87], [4.933, 11.669, 0.01], [11.118, 6.394, 0.842], [3.994, 7.812, 4.767], [6.924, 6.027, 0.156], [4.154, 0.75, 12.839], [2.05, 12.63, 8.512], [5.579, 4.375, 6.133], [8.755, 11.635, 12.829], [5.442, 8.989, 0.809], [12.009, 2.481, 1.069], [2.471, 4.986, 9.07], [12.382, 9.654, 13.028], [10.377, 13.508, 0.244], [5.45, 11.022, 4.148], [13.422, 2.264, 7.799], [10.123, 11.035, 4.823], [9.974, 4.441, 7.248]]}}, "structure_relaxed_by_dft": {"cubic_cell_side_angstrom": 13.854, "positions_angstrom": {"Ga": [[1.589, 4.336, 11.543], [12.165, 10.147, 10.428], [5.233, 2.071, 7.267], [12.298, 12.081, 13.231], [12.141, 3.24, 12.361], [1.974, 10.057, 9.287], [2.819, 1.654, 4.287], [5.293, 10.412, 9.477], [7.495, 5.046, 7.981], [8.686, 4.238, 11.688], [0.326, 12.462, 4.627]], "Sb": [[9.228, 8.125, 13.549], [12.575, 9.296, 6.492], [1.145, 13.38, 11.589], [10.17, 3.746, 4.307], [8.816, 9.006, 7.184], [7.93, 9.508, 2.748], [7.732, 0.395, 5.149], [10.521, 1.622, 7.734], [5.982, 7.209, 11.106], [13.48, 5.091, 8.29], [8.871, 12.514, 8.734], [5.133, 13.577, 2.28], [1.958, 2.291, 0.506], [0.04, 8.34, 3.129], [13.7, 3.541, 4.825]], "Se": [[7.558, 0.556, 2.158], [0.633, 12.678, 0.192], [7.502, 1.271, 7.761], [6.285, 9.773, 11.545], [2.55, 9.975, 11.635], [3.392, 4.011, 13.05], [3.831, 9.047, 8.193], [6.931, 7.394, 7.961], [13.701, 8.845, 9.021], [2.462, 11.402, 4.377], [2.383, 3.803, 5.18], [6.812, 11.234, 7.671], [13.744, 6.048, 5.912], [4.051, 2.238, 2.202], [0.352, 2.127, 11.446], [10.435, 0.808, 5.237], [10.835, 7.426, 7.346], [10.29, 2.573, 11.04], [0.607, 0.825, 3.694]], "Te": [[7.702, 13.585, 11.076], [1.819, 8.51, 0.978], [4.539, 13.014, 9.498], [9.544, 9.966, 9.825], [10.474, 6.584, 3.811], [2.859, 6.386, 2.405], [3.085, 7.487, 11.83], [12.619, 10.954, 2.895], [1.741, 9.179, 5.277], [12.21, 12.785, 10.61], [13.218, 5.597, 11.938], [0.156, 4.246, 1.73], [13.014, 12.215, 6.96], [7.159, 2.99, 3.935], [7.148, 6.931, 3.772], [6.578, 3.948, 10.141], [3.041, 2.225, 8.681], [4.511, 0.16, 5.617], [7.469, 4.018, 0.161], [9.665, 6.661, 11.212], [4.608, 12.39, 13.647], [10.809, 6.263, 1.066], [4.475, 7.53, 4.351], [6.557, 6.608, 0.109], [4.031, 0.681, 11.878], [1.856, 12.565, 8.401], [5.775, 4.34, 6.038], [8.523, 11.911, 13.072], [5.184, 10.083, 1.891], [11.916, 2.491, 1.045], [2.53, 4.933, 9.098], [12.189, 9.452, 12.947], [10.418, 13.313, 0.632], [6.191, 10.882, 4.421], [13.433, 2.234, 7.622], [10.398, 10.462, 4.607], [10.023, 4.384, 7.117]]}}, "run_times": ["a learned potential's quench at 0.5 K/ps in LAMMPS, 4 melts to a run, 4 runs (400 to 401 atoms): 7,605 to 7,647 s each on 4 vCPUs (AMD EPYC).", "a learned potential's quench of 6 small cells in LAMMPS (79 atoms): 231 s on 4 vCPUs (AMD EPYC).", "r²SCAN-D3 relaxation, 6 runs (78 to 82 atoms): 176 to 790 s each on 16 vCPUs (AMD EPYC, Intel Xeon).", "r²SCAN-D3 single point, 6 runs (78 to 82 atoms): 9 to 32 s each on 16 vCPUs (AMD EPYC, Intel Xeon).", "HSE06 single point, 6 runs (78 to 82 atoms): 28 to 71 s each on 16 vCPUs (AMD EPYC, Intel Xeon)."]}